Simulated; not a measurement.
{"formula": "Cu2NiF6", "space_group": "C2/c", "property": "refractive index and optical absorption", "method": {"name": "r²SCAN+U by independent particles, moved to HSE06's gap, without excitons, local fields, phonons or spin–orbit coupling", "program": "dft", "known_error": "We have no test on magnets, and in our tests on 54 other crystals with direct gaps over 1.2 eV, it missed the refractive index measured below the gap by 3% on average."}, "notes": ["The onsets share the error of HSE06's gap. In our tests on 44 magnetic insulators of 3d metals, HSE06 missed the measured gap, mostly an edge of absorption, by 0.7 eV on average, and was usually too wide.", "Coordinates of k are in the reciprocal axes of the conventional cell.", "The remaining notes are on the crystal's structure and ground state.", "r²SCAN+U can choose the wrong magnetic order, or give one to a crystal that really has none."], "caution": "Some of these results are doubtful; see the notes after them.", "structure": {"cell": {"a": 8.73, "b": 10.063, "c": 5.016, "beta": 110.04}, "sites": [["Cu", "8f", 0.1385, 0.0994, 0.1148], ["Ni", "4e", 0, 0.4112, 0.25], ["F", "8f", 0.0978, 0.0886, 0.5715], ["F", "8f", 0.1368, 0.4388, 0.6632], ["F", "8f", 0.1368, 0.2808, 0.1482]], "relaxed_in": "r²SCAN+U (U = 2.4 eV on Ni)", "starting_structure": "a calculated one from the Alexandria database"}, "values": {"refractive_index_at_long_wavelengths": 1.59, "electronic_permittivity": 2.51, "refractive_index_at_589_nm": 1.61, "refractive_index_at_589_nm_by_polarisation": {"at 10° from c": 1.52, "at 30° from a": 1.63, "along b": 1.66}, "birefringence_at_long_wavelengths": 0.12, "birefringence_at_589_nm": 0.134, "abbe_number": 40, "onset_of_direct_absorption_at_1_per_μm_eV": 4.41, "onset_above_band_gap_eV": 0.08, "onset_of_direct_absorption_at_10_per_μm_eV": 4.94, "direct_absorption_at_589_nm_per_μm": 0, "efficiency_of_an_ideal_solar_cell_0.5_μm_thick_by_direct_absorption_percent": 0.0}, "ground_state": {"method": "r²SCAN+U", "program": "dft", "energy_above_hull_meV_per_atom": 87, "magnetic_order": "antiferromagnetic"}, "notes_on_the_results": {"notes": ["Every transition is moved up by 2.59 eV, which makes the least direct gap 4.38 eV, as in HSE06. The band gap in HSE06 is 4.33 eV, and without phonons nothing is absorbed between the two.", "The transition across r²SCAN+U's least direct gap, at a point near k = (0.47, 0, −0.53), is forbidden or nearly so: its Kane energy 2|p|²/m is under 0.01 eV. No transition at that point up to 3.0 eV higher has a mean Kane energy of 1 eV.", "Some polarisation reaches 1 per μm at 4.39 eV, and at 4.54 eV all of them do, a spread of 0.14 eV. The first polarisation lies at 4° from c and the last nearly perpendicular to the bc plane, 89° apart.", "Up to 11 eV, the mean ε₂, smoothed by 0.1 eV, has peaks of 1.1 at 5.1 eV, 0.93 at 6.0 eV, 1.3 at 7.3 eV and 1.2 at 8.9 eV.", "The shift exceeds the gap that it corrects, so the strength of the absorption near the edge is uncertain. Where that absorption is strong, the index is uncertain too, even at long wavelengths. In a magnet one shift for all transitions is crude, and those within an ion's own shell, which colour many such crystals, are missing.", "The remaining notes are on the crystal's structure and ground state.", "The crystal has moments on Cu, which has no U, and in our tests on such compounds the gap in r²SCAN+U was typically a third of HSE06's."]}, "run_times": {"this_property": ["HSE06 single point with band energies (18 atoms, 36 k-points, bands at 5 k-points, spin-polarised): 64 s on 16 vCPUs (AMD EPYC).", "r²SCAN+U single point with independent-particle optics (18 atoms, 200 k-points, 156 bands, k·p interpolation between the k-points, spin-polarised): 1.8 min on 16 vCPUs (AMD EPYC).", "r²SCAN+U single point with independent-particle optics (18 atoms, 200 k-points, 1 k-point for the optics, 35 empty bands, spin-polarised): 87 s on 16 vCPUs (AMD EPYC).", "Together these used 69 vCPU-minutes."]}}